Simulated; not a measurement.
{"formula": "CuGaSn", "space_group": "R-3m", "property": "Bader charges", "method": {"name": "r²SCAN, with Bader's analysis of the density", "program": "our DFT code", "known_error": "In our tests on over 100 crystals, our DFT code's and VASP's mean charges of an element differed by 0.01 e in the median, and by about 0.3 e at most, in perchlorates, where our DFT code's match a calculation with all the electrons."}, "notes": ["A Bader charge is not an oxidation state: in a salt it's usually smaller, and in an alloy it also counts how the atoms share the space.", "Our own script averages the atoms' charges, and gives any maximum of the density on a bond between two like atoms of a non-metal or metalloid to those atoms.", "Electrons between the atoms, as in an electride, count as an atom's unless the density has a maximum there.", "The values leave out spin–orbit coupling.", "The remaining notes are on the crystal's structure and ground state.", "r²SCAN puts grey tin, the reference for Sn, about 0.1 eV per atom too far below white tin, the metal (against the real difference in Mehl et al., arXiv:2010.07168). So a metal's formation energy can be about 0.1 eV too high for each Sn atom, as our fit to measured intermetallics also finds, with a wide scatter. That changes its energy above the hull only where elemental Sn is a competing phase."], "structure": {"cell": {"a": 4.313, "c": 21.191}, "sites": [["Cu", "6c", 0, 0, 0.2453], ["Ga", "6c", 0, 0, 0.1289], ["Sn", "6c", 0, 0, 0.3798]], "relaxed_in": "r²SCAN", "starting_structure": "a calculated one from the Alexandria database"}, "values": {"mean_charges_e": {"Cu": -0.38, "Ga": 0.19, "Sn": 0.19}, "mean_basin_volumes_Å3": {"Cu": 15.3, "Ga": 17.9, "Sn": 23.7}}, "ground_state": {"method": "r²SCAN", "program": "our DFT code", "energy_above_hull_meV_per_atom": 88, "magnetic_order": "none"}, "run_times": {"this_property": ["Our DFT code, r²SCAN single point with Bader charges (6 atoms, 864 k-points): 26 s on 4 vCPUs (Intel Xeon)."]}}